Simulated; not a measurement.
{"formula": "SrCeN2", "space_group": "R-3m", "property": "orbital make-up of the electronic states", "method": {"name": "r²SCAN, with Löwdin's projections of the states", "program": "our DFT code", "known_error": "In our tests on 61 crystals, our DFT code and VASP agreed within 0.05 eV on a centre and 1 point on a share nine times in ten, but another choice of orbitals often changes a share by 10 to 60% of itself, and typically moves a centre by 0.1 eV, or by 0.3 for an early metal's d and 0.7 for a metal's p."}, "notes": ["Our DFT code projects the states on free atoms' orbitals, made orthogonal by Löwdin's method, and our own script averages over energy, so counts and shares are approximate.", "A shell's centre is the mean energy of the middle 80% of its filled states, over all its element's atoms, and its marks are the means around their 10% and 90% points. Its count includes its share of the bonds, so a formally empty shell has one too.", "What a shell has below the lowest energy that is counted, as in the 2s bands of N, O and F, is left out, so its count can be short.", "Energies are from the valence-band top, and states are counted down to −12 eV. A shell may have gaps between its marks, so its centre is a mean and needn't be a level. Weight in a distant band can pull a mark far out, and the centre too.", "The shares of the highest filled and the lowest empty state are means over any states that are degenerate with them. Those within 0.3 eV can differ, since a flatter band nearby can outweigh that state.", "The rest of the states lies in shells that aren't named, such as most elements' outer s, or in no orbital, as between the atoms. Most metals' empty p shells aren't projected on, so their neighbours' counts and shares take in part of that weight.", "The empty d shell of Sr is projected on for the shares, and not for the counts.", "The d shells of Sr and Ce are wide enough to take in part of the neighbours' states, so their weight in the filled states can be too high.", "These states are calculated without spin–orbit coupling, which would split Ce 4f.", "The remaining notes are on the crystal's structure and ground state.", "The gap in r²SCAN is typically 20 to 30% too narrow, by our tests."], "values": {"filled_shells": {"Ce 5d": {"electrons_per_atom": 1.9, "centre_eV": -1.83, "lower_mark_eV": -7.7, "upper_mark_eV": -0.7}, "Ce 4f": {"electrons_per_atom": 0.9, "centre_eV": -0.68, "lower_mark_eV": -1.8, "upper_mark_eV": -0.3}, "N 2p": {"electrons_per_atom": 4.2, "centre_eV": -1.13, "lower_mark_eV": -2.1, "upper_mark_eV": -0.3}}, "shares_within_0.3_eV_of_the_valence_band_top_percent": {"N 2p": 72, "Ce 4f": 12, "Sr 4d": 6, "Ce 5d": 2, "the rest": 7}, "shares_within_0.3_eV_of_the_conduction_band_bottom_percent": {"Ce 4f": 87, "Sr 4d": 7, "Ce 5d": 4, "N 2p": 1, "the rest": 1}, "shares_of_the_highest_filled_state_percent": {"N 2p": 85, "Ce 4f": 3, "the rest": 11}, "shares_of_the_lowest_empty_state_percent": {"Ce 4f": 94, "Sr 4d": 5, "the rest": 1}}, "structure": {"cell": {"a": 3.638, "c": 17.948}, "sites": [["Sr", "3a", 0, 0, 0], ["Ce", "3b", 0, 0, 0.5], ["N", "6c", 0, 0, 0.2357]], "relaxed_in": "r²SCAN", "starting_structure": "a measured one from the Crystallography Open Database"}, "ground_state": {"method": "r²SCAN", "program": "our DFT code", "energy_above_hull_meV_per_atom": 0, "magnetic_order": "none"}, "run_times": {"this_property": ["Our DFT code, r²SCAN single point with density of states, 2 runs (4 atoms, 8×8×8 k-mesh, 18×18×18 k-mesh for the density of states): 24 to 32 s each on 4 vCPUs (AMD EPYC).", "Of these, the runs added for the analysis of the shells (methods run: r²SCAN) used 96 vCPU-seconds.", "Of these, the runs added for the analysis of the band edges (methods run: r²SCAN) used 2.1 vCPU-minutes.", "A calculation may also rest on runs that weren't added for it."]}}